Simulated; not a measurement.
{"formula": "C16H12NiO12", "space_group": "P-1", "property": "band gap and magnetic moments under pressure", "method": {"name": "r²SCAN+rVV10, from cells of slightly less and more volume with the shape and atoms relaxed, at 0 K", "program": "dft", "known_error": "In our tests of r²SCAN on nine mostly stiff crystals without moments, the gap's dE/d ln V was on average 1.0 eV from the measured one and its dE/dP 7 meV per GPa, though a soft crystal's error per GPa can be many times that, and those tests say nothing of a magnet's slopes."}, "notes": ["Its molecules, chains or layers are only weakly bound to one another, so the modulus, and any slope per GPa, is rough.", "The remaining notes are on the crystal's structure and ground state.", "Without a U, the gap in r²SCAN+rVV10 of a compound with moments on an open d shell can be several times too narrow.", "r²SCAN+rVV10 can choose the wrong magnetic order, or give one to a crystal that really has none."], "caution": "The crystal's structure or ground state is in some doubt; see the notes after the results.", "structure": {"cell": {"a": 4.904, "b": 6.287, "c": 12.21, "alpha": 76.31, "beta": 85.35, "gamma": 85.59}, "sites": [["Ni", "1a", 0, 0, 0], ["H", "2i", 0.091, 0.6109, 0.0666], ["H", "2i", 0.1274, 0.0904, 0.1835], ["H", "2i", 0.2717, 0.6537, 0.9552], ["H", "2i", 0.3509, 0.3461, 0.2209], ["H", "2i", 0.4046, 0.0267, 0.1206], ["H", "2i", 0.4252, 0.1065, 0.6583], ["C", "2i", 0.0513, 0.7851, 0.614], ["C", "2i", 0.0982, 0.5236, 0.4538], ["C", "2i", 0.1279, 0.3952, 0.3734], ["C", "2i", 0.2625, 0.6991, 0.4428], ["C", "2i", 0.3125, 0.3239, 0.8261], ["C", "2i", 0.3235, 0.4432, 0.2836], ["C", "2i", 0.4498, 0.7542, 0.3513], ["C", "2i", 0.4797, 0.624, 0.2722], ["O", "2i", 0.0507, 0.9081, 0.6769], ["O", "2i", 0.1906, 0.482, 0.8587], ["O", "2i", 0.2332, 0.7079, 0.0236], ["O", "2i", 0.2256, 0.1077, 0.1095], ["O", "2i", 0.2388, 0.8223, 0.5223], ["O", "2i", 0.2712, 0.1222, 0.8661]], "relaxed_in": "r²SCAN+rVV10", "starting_structure": "a measured one from the Crystallography Open Database"}, "values": {"gap_slope_with_pressure_meV_per_GPa": -117, "gap_slope_with_log_volume_eV": 2.56, "least_direct_gap_slope_with_log_volume_eV": 2.56, "log_moment_slope_with_log_volume": -0.02, "hydrostatic_bulk_modulus_GPa": 21.8}, "ground_state": {"method": "r²SCAN+rVV10", "program": "dft", "energy_above_hull_meV_per_atom": 132, "band_gap_eV": 1.78, "magnetic_order": "ferromagnetic", "kind_of_order_is_decided_in_this_method": false}, "notes_on_the_results": {"notes": ["With 2% less and more volume (steps of 0.02 in ln V), and the shape and atoms relaxed, in the same magnetic order, the pressure changes by +0.48 and −0.40 GPa, which is a bulk modulus of 21.8 GPa. Each 1% of volume changes a by 0.29%, b by 0.66% and c by −0.04%, and the angles too.", "The r²SCAN+rVV10 gap changes by −52 meV when squeezed and by +50 meV when stretched, so dE/d ln V is 2.56 eV and dE/dP is −117.2 meV per GPa.", "The gap stays direct, so the least direct gap has nearly the same slope.", "The integral of the spin density's size, which is 0.05 μB per atom, changes by +0.04% when squeezed and by −0.04% when stretched, so d ln m/d ln V is −0.02. The net moment doesn't change.", "The remaining notes are on the crystal's structure and ground state.", "Its volume ends 7% smaller than in the measured structure from which it began. The calculation leaves out thermal and zero-point expansion.", "The magnetic order is undecided, since the lowest states are too close to rank with confidence."]}, "run_times": {"this_property": ["r²SCAN+rVV10 relaxation in a fixed cell, 11 runs (41 atoms, 120 k-points, spin-polarised): from 36 s (1 step) to 2.6 min (8 steps) on 16 vCPUs (AMD EPYC), summing to 19 min.", "r²SCAN+rVV10 single point with band energies, 3 runs (41 atoms, 120 k-points, spin-polarised): from 33 s (bands at 41 k-points) to 38 s (bands at 61 k-points) on 16 vCPUs (AMD EPYC), summing to 1.8 min.", "Together these used 5.6 vCPU-hours."]}}